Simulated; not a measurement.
{"material": "Zr₃Cu₄Si₂ on 6H-SiC(0001)", "family": "contacts to silicon carbide", "design": {"semiconductor": "6H-SiC", "face": "(0001)", "contact": "Zr3Cu4Si2"}, "name": "Zr₃Cu₄Si₂ on 6H-SiC(0001)", "semiconductor": "6H-SiC", "semiconductor_face": "(0001)", "contact": "Zr3Cu4Si2", "contact_structure": "relaxed from COD 1539121", "contact_space_group": "P-62m", "spin": "none, so any magnetic order is left out", "terminating_element": null, "segregated_element": null, "method": "Periodic cells of alternating semiconductor and contact, each with two interfaces and its own orientation of the contact, which takes the strain. The learned potential PET-MAD chose each cell's endings and arrangement. Our DFT code then relaxed all but the semiconductor's middle in r²SCAN (PAW, 480 eV). A barrier joins r²SCAN's Fermi level to the bulk's HSE06 band edges through the electrostatic potential in that middle, with spin–orbit coupling in the valence edge. It is the named face's, and the interface energy is the mean of that face's and the opposite one's. The interface energy is against the bulk semiconductor and the strained contact, whose strain energy is the learned potential's, at the chemical potentials given, which are in the middle of any range that is left free, and against the pure element for any added atoms. That with no reservoir has each cell at the potentials that favour it least, of those that the two crystals allow. A relaxation has settled once its forces are under 0.12 eV/Å and the next step promises under 0.03 eV, or once they are under 0.35 eV/Å and two steps have gained under 0.03 eV.", "check_against_measurements": {"summary": "This method failed its comparison with measurements on such contacts. Against 8 published barriers of cleanly laid or reacted contacts on bare 6H-SiC, it was 0.39 eV off (root mean square), and 0.18 eV too high on average. Seven more, on oxygen-covered 3C-SiC, were 0.71 eV too low. Over all 15, the difference between two contacts was 0.51 eV off, which is worse than the 0.41 eV of predicting none, and had the right sign in only 12 of 23 pairs that differ by 0.2 eV or more. Most compounds, and interface energies, are unchecked. The calculated gaps are 0.11 to 0.14 eV under the measured ones in Hara's thesis (Kyoto University). So these values are this method's, and aren't known to be a real contact's.", "properties": {}}, "notes": ["with one cell, the barrier is that of the arrangement found, and another search could give a different one", "on this polar face the barrier is rough, as the potential's slope in the semiconductor's middle is followed in a straight line to the face", "every interface is clean and at 0 K; the search lets the outer 3 to 4 Å of each crystal mix, which for a reactive metal can take up most or all of the contact, as that may be only 11 Å thick", "the search is short and can miss the lowest arrangement, and the barriers have no image lowering or band bending", "the k-mesh is shifted to leave out the zone's centre, so states at a band's very edge aren't sampled; a negative barrier means that the Fermi level lies in the band, and its size is rough", "VASP supplied the band edges' small steps from the k-mesh to the true extrema, and the spin–orbit shift", "the search could add or remove outer atoms, so the element that meets the contact needn't be the one that usually ends this face"], "electron_barrier_eV": 0.43, "hole_barrier_eV": 2.48, "hse06_band_gap_eV": 2.91, "interface_energy_J_per_m2": 1.06, "interface_energy_with_no_reservoir_J_per_m2": 2.05, "values_are": "means over the cells", "cells_without_a_result": 0, "barrier_standard_error_eV": 0.27, "barrier_standard_error_is": "from the 0.27 eV by which such a contact's cells usually scatter", "chemical_potentials_against_the_elements_eV": {"Si": -0.36, "C": -0.36, "Zr": -0.73, "Cu": -0.55}, "cells": [{"contact_face": "(0001)", "contact_strains_percent": [-2.8, -2.8], "area_angstrom2": 32.8, "formula": "C36Cu11Si43Zr13", "electron_barrier_eV": 0.43, "hole_barrier_eV": 2.48, "interface_energy_J_per_m2": 1.06, "rough_electron_barrier_at_the_opposite_face_eV": 0.5, "k_mesh": [6, 6, 1], "largest_force_eV_per_angstrom": 0.078, "relaxation_settled": true, "thickest_mixed_layer_angstrom": 0.3, "contact_atoms": 30, "contact_atoms_over_3.6_angstrom_from_the_semiconductors": 20, "structure_from_the_learned_potential": {"lattice_angstrom": [[6.153, 0.0, 0.0], [-3.077, 5.329, 0.0], [-3.071, 0.01, 37.296]], "species": ["Cu", "Cu", "Cu", "Si", "Si", "Zr", "Zr", "Zr", "Zr", "C", "C", "C", "C", "Si", "Si", "Si", "Si", "C", "C", "C", "C", "Si", "Si", "Si", "Si", "C", "C", "C", "C", "Si", "Si", "Si", "Si", "C", "C", "C", "C", "Si", "Si", "Si", "Si", "C", "C", "C", "C", "Si", "Si", "Si", "Si", "C", "C", "C", "C", "Si", "Si", "Si", "Si", "C", "C", "C", "C", "Si", "Si", "Si", "Si", "C", "C", "C", "C", "Si", "Si", "Si", "Si", "C", "C", "C", "C", "Si", "Si", "Si", "Si", "Zr", "Zr", "Zr", "Si", "Si", "Si", "Cu", "Cu", "Cu", "Zr", "Zr", "Cu", "Zr", "Si", "Cu", "Si", "Cu", "Cu", "Zr", "Zr", "Cu", "Zr"], "cartesian_positions_angstrom": [[2.261, 1.386, -14.418], [2.28, 3.92, -14.418], [0.074, 2.673, -14.419], [-1.538, 4.438, -14.357], [4.615, 0.883, -14.351], [0.049, 5.246, -12.238], [4.523, 2.659, -12.239], [0.043, 0.076, -12.238], [1.54, 2.66, -12.009], [4.614, 0.887, -10.404], [1.546, 0.875, -10.383], [-0.014, 3.549, -10.384], [3.081, 3.564, -10.383], [1.537, 4.455, -9.748], [-0.014, 1.767, -9.747], [-1.539, 4.439, -9.746], [3.09, 1.768, -9.747], [-0.0, 1.774, -7.869], [1.536, 4.44, -7.87], [3.076, 1.777, -7.869], [-1.539, 4.44, -7.866], [1.537, 2.663, -7.232], [-0.0, -0.002, -7.23], [-1.538, 2.665, -7.23], [3.074, -0.001, -7.23], [-0.001, -0.001, -5.347], [4.614, 2.664, -5.347], [3.075, -0.0, -5.347], [1.537, 2.664, -5.348], [1.538, 4.441, -4.716], [3.076, 1.776, -4.716], [-1.539, 4.44, -4.716], [-0.001, 1.776, -4.716], [1.538, 4.441, -2.831], [3.077, 1.776, -2.831], [-1.538, 4.441, -2.831], [0.0, 1.776, -2.831], [0.0, 3.553, -2.204], [1.538, 0.888, -2.204], [3.077, 3.553, -2.204], [4.615, 0.888, -2.204], [0.0, 3.553, -0.317], [1.538, 0.888, -0.317], [3.077, 3.553, -0.317], [4.615, 0.888, -0.317], [0.0, 0.0, 0.314], [4.615, 2.664, 0.314], [3.077, 0.0, 0.314], [1.538, 2.664, 0.314], [0.0, 0.0, 2.206], [4.615, 2.664, 2.206], [3.077, 0.0, 2.206], [1.538, 2.664, 2.206], [0.0, 3.553, 2.831], [1.538, 0.888, 2.831], [3.077, 3.553, 2.831], [4.615, 0.888, 2.831], [0.0, 3.554, 4.728], [1.538, 0.89, 4.718], [3.077, 3.554, 4.728], [4.614, 0.89, 4.728], [1.538, 4.442, 5.35], [3.072, 1.776, 5.343], [-1.538, 4.447, 5.342], [0.003, 1.775, 5.343], [3.069, 1.776, 7.241], [0.005, 1.771, 7.242], [-1.534, 4.449, 7.241], [1.539, 4.442, 7.257], [4.615, 2.666, 7.828], [0.001, 5.335, 7.871], [1.534, 2.664, 7.871], [-3.071, 5.328, 7.871], [4.613, 2.665, 9.698], [3.081, 0.011, 9.8], [1.523, 2.664, 9.801], [3.082, 5.318, 9.801], [-0.045, 1.784, 10.383], [-1.523, 4.399, 10.383], [3.103, 1.809, 10.383], [1.538, 4.44, 10.385], [-3.013, 5.251, 12.536], [3.121, 0.093, 12.536], [1.445, 2.655, 12.536], [-1.528, 2.668, 12.76], [1.545, 0.891, 14.681], [1.544, 4.444, 14.688], [3.146, 2.664, 14.704], [-0.798, 3.947, 14.705], [-0.79, 1.389, 14.707], [-2.829, 4.914, 16.755], [1.059, 2.67, 16.755], [-1.533, 2.669, 16.743], [3.326, 0.427, 16.756], [1.544, 4.446, 18.81], [-0.791, 3.954, 18.795], [1.543, 0.893, 18.81], [-0.79, 1.383, 18.795], [3.137, 2.668, 18.796], [-2.82, 4.902, 20.864], [1.043, 2.67, 20.865], [-1.532, 2.67, 20.831], [3.332, 0.442, 20.863]]}, "structure_relaxed_in_r2scan": {"lattice_angstrom": [[6.153, 0.0, 0.0], [-3.077, 5.329, 0.0], [-3.077, -0.004, 37.286]], "species": ["Cu", "Cu", "Cu", "Si", "Si", "Zr", "Zr", "Zr", "Zr", "C", "C", "C", "C", "Si", "Si", "Si", "Si", "C", "C", "C", "C", "Si", "Si", "Si", "Si", "C", "C", "C", "C", "Si", "Si", "Si", "Si", "C", "C", "C", "C", "Si", "Si", "Si", "Si", "C", "C", "C", "C", "Si", "Si", "Si", "Si", "C", "C", "C", "C", "Si", "Si", "Si", "Si", "C", "C", "C", "C", "Si", "Si", "Si", "Si", "C", "C", "C", "C", "Si", "Si", "Si", "Si", "C", "C", "C", "C", "Si", "Si", "Si", "Si", "Zr", "Zr", "Zr", "Si", "Si", "Si", "Cu", "Cu", "Cu", "Zr", "Zr", "Cu", "Zr", "Si", "Cu", "Si", "Cu", "Cu", "Zr", "Zr", "Cu", "Zr"], "cartesian_positions_angstrom": [[2.279, 1.393, -14.433], [2.278, 3.941, -14.434], [0.072, 2.669, -14.434], [-1.535, 4.443, -14.344], [4.617, 0.889, -14.345], [0.04, 5.263, -12.206], [4.54, 2.662, -12.209], [0.035, 0.062, -12.204], [1.54, 2.662, -12.026], [4.614, 0.888, -10.418], [1.545, 0.878, -10.39], [-0.011, 3.55, -10.391], [3.081, 3.561, -10.388], [1.538, 4.453, -9.76], [-0.012, 1.768, -9.76], [-1.538, 4.439, -9.75], [3.088, 1.769, -9.758], [-0.001, 1.774, -7.872], [1.537, 4.442, -7.872], [3.078, 1.776, -7.871], [-1.538, 4.44, -7.863], [1.538, 2.664, -7.243], [0.001, -0.002, -7.237], [-1.538, 2.665, -7.237], [3.075, -0.001, -7.237], [-0.001, -0.0, -5.345], [4.615, 2.663, -5.344], [3.077, 0.0, -5.345], [1.538, 2.664, -5.348], [1.538, 4.44, -4.719], [3.076, 1.776, -4.719], [-1.539, 4.441, -4.719], [-0.0, 1.776, -4.719], [1.538, 4.441, -2.831], [3.077, 1.776, -2.831], [-1.538, 4.441, -2.831], [0.0, 1.776, -2.831], [0.0, 3.553, -2.204], [1.538, 0.888, -2.204], [3.077, 3.553, -2.204], [4.615, 0.888, -2.204], [0.0, 3.553, -0.317], [1.538, 0.888, -0.317], [3.077, 3.553, -0.317], [4.615, 0.888, -0.317], [0.0, 0.0, 0.314], [4.615, 2.664, 0.314], [3.077, 0.0, 0.314], [1.538, 2.664, 0.314], [0.0, 0.0, 2.206], [4.615, 2.664, 2.206], [3.077, 0.0, 2.206], [1.538, 2.664, 2.206], [0.0, 3.553, 2.831], [1.538, 0.888, 2.831], [3.077, 3.553, 2.831], [4.615, 0.888, 2.831], [0.0, 3.553, 4.722], [1.538, 0.888, 4.714], [3.077, 3.553, 4.722], [4.615, 0.888, 4.722], [1.538, 4.441, 5.348], [3.073, 1.775, 5.344], [-1.538, 4.445, 5.344], [0.003, 1.774, 5.344], [3.072, 1.776, 7.236], [0.004, 1.773, 7.236], [-1.537, 4.448, 7.236], [1.539, 4.442, 7.244], [4.615, 2.666, 7.844], [0.002, 5.331, 7.874], [1.537, 2.667, 7.874], [-3.076, 5.328, 7.875], [4.615, 2.666, 9.708], [3.083, 0.007, 9.778], [1.532, 2.668, 9.779], [3.08, 5.324, 9.781], [-0.03, 1.783, 10.394], [-1.524, 4.414, 10.395], [3.097, 1.802, 10.396], [1.539, 4.443, 10.389], [-3.026, 5.263, 12.511], [3.114, 0.081, 12.515], [1.458, 2.658, 12.516], [-1.535, 2.666, 12.794], [1.545, 0.888, 14.682], [1.543, 4.444, 14.691], [3.136, 2.659, 14.735], [-0.798, 3.953, 14.73], [-0.783, 1.388, 14.73], [-2.829, 4.913, 16.765], [1.061, 2.664, 16.765], [-1.535, 2.662, 16.754], [3.318, 0.417, 16.767], [1.543, 4.441, 18.806], [-0.789, 3.952, 18.799], [1.544, 0.888, 18.807], [-0.79, 1.376, 18.799], [3.131, 2.666, 18.8], [-2.819, 4.892, 20.839], [1.038, 2.667, 20.842], [-1.534, 2.662, 20.837], [3.333, 0.434, 20.843]]}}], "notes_on_the_results": {"notes": ["the search could add or remove atoms at the chemical potentials given, as if from a reservoir, and the interface energy includes what that gained; had the two crystals been their only source, with pure elements left over, the same cells would give 2.05 J/m², or less if those elements reacted in turn"]}, "run_times": ["structure search with the learned potential PET-MAD (103 atoms): 551 s on 16 vCPUs (AMD EPYC).", "r²SCAN relaxation in our DFT code (103 atoms): 130 s on 16 vCPUs (AMD EPYC).", "r²SCAN single point in our DFT code (103 atoms): 257 s on 16 vCPUs (AMD EPYC)."]}